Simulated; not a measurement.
{"material": "amorphous Tm₀.₈Y₀.₂O₁.₅ on monolayer WS₂", "family": "amorphous insulators on monolayer channels", "design": {"channel": "WS2", "host": "Tm", "guest": "Y", "share": 0.2, "nitrogen": 0}, "what": "band alignment of amorphous Tm₀.₈Y₀.₂O₁.₅ and monolayer WS₂, as the mean of 16 stacks", "method": "A stack is periodic, with one perfect trigonal prismatic sheet of 12 formula units between the two faces of a film of the insulator. The film was melted and quenched alone by the learned potential PET-MAD, with every mass set to 25 u, and four hydrogens on each face, which extra anions balance (two H₂O in an oxide). Restraints kept it within 21 Å, the anions apart, and each hydrogen on an anion near its face. That potential, with D3's dispersion, laid the sheet on the film and set the stack's height. Then r²SCAN+rVV10 relaxed its atoms for up to about eight steps at Γ, and r²SCAN at one other k-point lined up the sheet and the film's middle by the potentials at their atoms. The insulator's edges are medians over 6 cells of the glass alone, which PET-MAD quenched and r²SCAN relaxed. They are from PBE0 with 1/ε∞ of exact exchange, in one snapshot of PET-MAD's zero-point and 300 K vibrations. The sheet is cut from the 2H crystal, as r²SCAN+rVV10 relaxes that. Its edges are the free sheet's in HSE06, each moved as spin–orbit coupling moves r²SCAN's. The code is our DFT code, but for the crystal, the spin–orbit shifts and the glass's ε∞, which are VASP's. The optical permittivity is from r²SCAN in VASP.", "check_against_measurements": {"summary": "This method failed its check, against 20 barriers for holes by photoemission on MoS₂ and WS₂ of one or more layers. A change of insulator was 1.31 eV off (root mean square), where 0.5 was allowed and predicting no change gives 1.28. The values were 1.0 eV off, and the worst, one each of TiO₂ and ZnO, 2.5 eV. Three changes of channel on silica were 0.95 eV off, against 0.57. Six conduction edges by internal photoemission were from 0.4 eV too low to 1.4 eV too high. These figures are from before hydrogen was tethered to the anions in the melt. The channel's gap, which the barrier for electrons subtracts, is unchecked, as are the density, the permittivity and the bonds.", "properties": {}}, "known_limit": "Where our DFT code holds a lanthanide's 4f shell in the core, it uses pslibrary's PAW files with an added f projector. That projector was set by agreement with VASP, so a repeat in VASP isn't wholly independent.", "caveats": ["The barriers rest on the dipoles of the film's faces, which the potential and the assumed amount of hydrogen set, and the standard errors leave that out. The potential feels no long-range field, and nothing keeps a film unpolarised. So a stack's barriers are for the film's middle, between faces whose own can differ by 2 eV. An insulator that is grown on a sheet may meet it quite differently, and its screening of the sheet's gap isn't included.", "A stack has a gap if r²SCAN gives it over 0.3 eV at its one k-point. The others are averaged in, and the mean is unsound if they are the majority.", "The learned potential treated Tm as Lu. DFT has Tm with its 4f shell in the core, so the edges leave out any 4f levels.", "By our own rule, a cell is partly crystallised if its cations' strongest Bragg peak is over half a perfect crystal's. Glassy ones have 0.15 to 0.4 of it, and some lie between.", "The hybrid's gaps of these glasses can miss those of real films by about 2 eV either way. Silica's is 9.9 eV against a measured 8.9 (Afanas'ev and Stesmans, 2000).", "The quick quench leaves defects in some films, such as molecules of water, or silicon with under four anions."], "percent_of_stacks_with_a_gap": 100.0, "channel_gap_ev": 2.09, "values": {"electron_barrier_ev": 3.063, "hole_barrier_ev": 0.546, "insulator_gap_ev": 5.699, "density_g_cm3": 8.178, "optical_permittivity": 3.77}, "standard_errors_of_sampling": {"electron_barrier_ev": 0.128, "hole_barrier_ev": 0.089, "insulator_gap_ev": 0.097, "density_g_cm3": 0.069, "optical_permittivity": 0.029}, "standard_deviation_between_stacks_ev": 0.344, "with_the_glass_edges_from": {"r2scan": {"electron_barrier_ev": 2.481, "hole_barrier_ev": -0.448}, "hse06": {"electron_barrier_ev": 2.791, "hole_barrier_ev": 0.234}, "dielectric_dependent_pbe0_at_rest": {"electron_barrier_ev": 3.183, "hole_barrier_ev": 0.734}}, "partly_crystallised_but_counted_with_the_rest": {"stacks": "4 of 16", "cells_of_the_glass": "0 of 6"}, "estimate_for_four_sheets": {"how": "No such stack was calculated. Four free sheets' edges are placed by the potentials at their outermost sheet's atoms, in the monolayer's line-up. They are from a 6×6 k-mesh, which can widen the gap by about 0.1 eV.", "electron_barrier_ev": 3.098, "hole_barrier_ev": 0.927, "channel_gap_ev": 1.674}, "definitions": "The barrier for holes is the channel's valence edge less the insulator's, and that for electrons is the insulator's conduction edge less the channel's. By our own rule, the glass's valence edge passes over one filled level for every 20 anions, which in oxides usually puts it 0.2 to 0.7 eV under the highest, and with nitrogen can put it further. Its conduction edge passes over up to as many empty levels that are spread over fewer than ten atoms.", "run_times": ["r²SCAN and HSE06 on the channel in our DFT code, 2 runs (3 to 12 atoms): 22 to 28 s each on 16 vCPUs (AMD EPYC, Intel Xeon).", "melt, quench and vibrations of the glass with PET-MAD, 6 runs (100 atoms): 1,908 to 2,593 s each on 4 vCPUs (AMD EPYC).", "r²SCAN relaxation of the glass in our DFT code, 6 runs (100 atoms): 196 to 420 s each on 16 vCPUs (AMD EPYC).", "levels of the glass in our DFT code, once with HSE06 and twice with dielectric-dependent PBE0, 6 runs (100 atoms): 284 to 430 s each on 16 vCPUs (AMD EPYC, Intel Xeon).", "melt and quench of the film with PET-MAD, 16 runs (122 atoms): 1,305 to 2,441 s each on 4 vCPUs (AMD EPYC).", "relaxation of the sheet on the film with PET-MAD and D3, 16 runs (158 atoms): 362 to 677 s each on 4 vCPUs (AMD EPYC, Intel Xeon).", "r²SCAN+rVV10 relaxation of the stack in our DFT code, 16 runs (158 atoms): 66 to 183 s each on 16 vCPUs (AMD EPYC, Intel Xeon)."]}